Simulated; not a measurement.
{"series": "Guests making the same hops into vacancies of amorphous TaC, in which only the guest changes", "guest": "Re", "host": "amorphous TaC", "what": "One Re atom on a site of Ta, hopping into a vacancy of that site's element beside it. A real glass needn't diffuse by vacancies, which can close up, above all when it's warm.", "method": "Plane-wave PAW DFT in our DFT code, in neutral cells at the host's own lattice, with a Gaussian smearing of 0.1 eV and no vibrational terms. r²SCAN relaxed the atoms to about 0.025 eV/Å, and ran climbing-image elastic bands to 0.06, at the one k-point (¼, ¼, ¼) and without the program's default test that a top has only one unstable direction. Its energies are single points with a search for lower electronic states, on a shifted 2×2×2 mesh, with a smooth cutoff centred on 510 eV, and are extrapolated to no smearing. PBEsol and RPBE have the same structures, scaled to the host's volume in that functional, with no relaxation or search of their own, so a very low barrier can come out negative. They start from r²SCAN's state, or for a foreign guest from V to Ni afresh, with a moment on it.", "search": "The learned potential PET-MAD-S 1.6 tried 24 random vacancies, each with up to three of its nearest like atoms. 20 stayed open at both ends of a hop with a barrier, and each took its easiest such hop. r²SCAN ran 12 of them for the host's own atom, and these are among those that it confirmed. So they aren't a fair sample of all its sites, and probably favour that atom over a guest. A guest starts from that atom's band. The potential also relaxed three bowed paths for it, and r²SCAN ran the lowest that went another way, if that was about as low. Other neighbours' hops, and the vacancy's way back round the guest, weren't tried.", "definitions": "The substitution energy is that of exchanging a host atom for the guest, with both elements as reservoirs. It and the binding count from any lower state to which the host relaxed once its atom was put back (host_settled_by_eV). A vacancy's formation energy is against its own element too. The binding is positive where the guest makes the vacancy cheaper to form. The barrier is the path's top over its start. The activation over the host's own atom is the guest's barrier, less that atom's on the same hop and less the binding. An element's reference is its crystal, relaxed in each functional: hexagonal close-packed Re; body-centred cubic Ta. A rate is (kT/h) exp(−barrier/kT), with that prefactor assumed, for a guest that is already at the start. It ignores the hop back, and so is no rate of diffusion. Neighbours lie within 0.45 Å of the sum of the two covalent radii. Charges and volumes are Bader's, and are null where the program warned of unstable basins at or beside the guest, and for Be, whose charges proved erratic. Moments are Hirshfeld's, and in a host that is otherwise no magnet a small one on the cell alone may be an artefact. atoms_near lists those within 3.6 Å of the guest, by their x, y and z from it in Å. band is at the one k-point, and gives each image's distance of the guest from its start in Å, and its energy in eV. Of the other bands, an unfinished one was usually stopped as too high, so its top is no saddle, and one to no well ends under 0.05 eV below its top. band's_warnings are the program's own codes. estimated_change_at_a_relaxed_volume_eV comes from the pressures and the bulk modulus, and isn't included in any value.", "lab_check": "This sort of host hasn't been checked. In metallic glasses, changes between guests in the main method's mean activation over the host's own atom missed those in measured activation energies of diffusion by 105% of their size.", "known_errors": "Sites differ, and one guest's barriers in one host scatter by a median 60% of their mean. A missed path leaves a barrier too high. Twice as many bowed paths from another seed moved 48 barriers by a mean of 0.000 eV (0.0% of their mean size). Going from the one k-point to the mesh moved 1309 barriers of voids and vacancies by a mean of 0.05 eV (5% of their mean size), and a 3×3×3 mesh then moved 16 voids' barriers by a mean of 0.02 eV (1% of their mean size). VASP's r²SCAN, on the same structures, differed from 23 barriers by a mean of 0.005 eV (0.5% of their mean size). The test of a top's order left 13 voids' barriers unchanged, 12 of them in metallic glasses. Three more, in trial cells of nitrides, gave no comparison, as the repeat found a lower start. No larger cell was tried.", "the_host": {"cells": "3 periodic cells with no surface, chosen from four or five for a low energy and no strong Bragg peak, though so small a cell can be partly ordered or demixed. Learned potentials quenched them from the melt (NEP89, under 1 GPa, at about 800 K/ps; PET-MAD-S 1.6 at about 400 K/ps). The learned PET-MAD-S 1.6 annealed each briefly and kept whichever of 440 or more local disturbances, swaps of unlike atoms among them, lowered it, and r²SCAN relaxed it to about zero stress. Such a glass can still settle further, and a deposited film can be more porous, less pure or crystalline.", "atoms_in_a_cell": {"C": 56, "Ta": 56}, "in_r²SCAN_without_spin": {"density_g_cm3": 13.17, "one_cell's_rough_bulk_modulus_GPa": 240, "states_at_the_Fermi_level_per_eV_and_atom": 0.29, "mean_Bader_charges_e": {"C": -1.66, "Ta": 1.66}}}, "over_the_hops": {"on_Ta_sites": {"substitution_energy_eV": {"count": 4, "mean": {"r²SCAN": 1.61, "PBEsol": 1.53, "RPBE": 1.5}, "r²SCAN's_range": [1.4, 1.91], "r²SCAN's_standard_error": 0.12, "methods'_agreement_beyond_0.05_eV": {"on_each_member's_sign": {"agree": 4, "disagree": 0}, "on_each_pair's_order": {"agree": 5, "disagree": 0, "too_close_to_tell": 1}}}, "binding_to_the_vacancy_eV": {"count": 4, "mean": {"r²SCAN": -0.26, "PBEsol": -0.19, "RPBE": -0.2}, "r²SCAN's_range": [-0.32, -0.12], "r²SCAN's_standard_error": 0.05, "methods'_agreement_beyond_0.05_eV": {"on_each_member's_sign": {"agree": 3, "disagree": 0, "too_close_to_tell": 1}, "on_each_pair's_order": {"agree": 3, "disagree": 0, "too_close_to_tell": 3}}}, "barrier_eV": {"count": 4, "mean": {"r²SCAN": 1.43, "PBEsol": 1.54, "RPBE": 1.4}, "r²SCAN's_range": [1.25, 1.82], "r²SCAN's_standard_error": 0.13, "methods'_agreement_beyond_0.05_eV": {"on_each_member's_sign": {"agree": 4, "disagree": 0}, "on_each_pair's_order": {"agree": 4, "disagree": 1, "too_close_to_tell": 1}}}, "activation_over_the_host's_own_atom_eV": {"count": 4, "mean": {"r²SCAN": 0.27, "PBEsol": 0.25, "RPBE": 0.22}, "r²SCAN's_range": [-0.38, 0.65], "r²SCAN's_standard_error": 0.24, "methods'_agreement_beyond_0.05_eV": {"on_each_member's_sign": {"agree": 4, "disagree": 0}, "on_each_pair's_order": {"agree": 5, "disagree": 0, "too_close_to_tell": 1}}}}}, "hops": [{"hop": 1, "cell": 1, "between_sites_of": "Ta", "barrier_eV": {"r²SCAN": 1.25, "PBEsol": 1.29, "RPBE": 1.28}, "end_over_start_eV": {"r²SCAN": -0.13, "PBEsol": 0.0, "RPBE": -0.01}, "substitution_energy_eV": {"PBEsol": 1.37, "RPBE": 1.32}, "binding_to_the_vacancy_eV": {"r²SCAN": -0.29, "PBEsol": -0.2, "RPBE": -0.19}, "activation_over_the_host's_own_atom_eV": {"r²SCAN": 0.59, "PBEsol": 0.44, "RPBE": 0.47}, "barrier_of_the_host's_own_atom_eV": {"r²SCAN": 0.95, "PBEsol": 1.05, "RPBE": 0.99}, "log10_of_the_hop's_rate_per_s": {"100 °C": {"r²SCAN": -3.9, "PBEsol": -4.6, "RPBE": -4.4, "spread": 0.7}, "400 °C": {"r²SCAN": 3.8, "PBEsol": 3.5, "RPBE": 3.6, "spread": 0.3}}, "in_r²SCAN": {"with_no_vacancy": {"distance_from_the_site_Å": 0.2, "neighbours": {"C": {"count": 4, "shortest_Å": 2.04, "mean_Å": 2.2}, "Ta": {"count": 10, "shortest_Å": 2.84, "mean_Å": 3.09}}, "charge_e": 0.37, "volume_Å³": 17.2, "moment_μB": 0.0}, "at_the_start": {"neighbours": {"C": {"count": 4, "shortest_Å": 1.94, "mean_Å": 2.06}, "Ta": {"count": 9, "shortest_Å": 2.94, "mean_Å": 3.18}}, "charge_e": 0.92, "volume_Å³": 16.0, "moment_μB": 0.0, "atoms_near": "C -1.54 0.03 1.18; C -1.11 -1.39 -0.85; C 1.24 -0.96 1.39; C 0.53 1.80 -1.22; Ta -0.47 -1.13 2.68; Ta 0.68 -2.84 0.42; Ta 0.03 3.04 0.41; Ta 2.93 -0.98 0.08; Ta 1.79 0.94 2.43; C 2.67 0.01 -1.81; Ta 2.73 1.74 -0.33; Ta -1.43 1.76 2.40; Ta -0.32 -2.18 -2.62; Ta 1.10 0.95 -3.12"}, "at_the_top": {"neighbours": {"C": {"count": 4, "shortest_Å": 1.86, "mean_Å": 2.15}, "Ta": {"count": 7, "shortest_Å": 3.01, "mean_Å": 3.3}}, "charge_e": 1.08, "volume_Å³": 16.9, "moment_μB": 0.0}, "moving_most_across_the_top": "the guest", "at_the_end": {"neighbours": {"C": {"count": 5, "shortest_Å": 1.93, "mean_Å": 2.08}, "Ta": {"count": 8, "shortest_Å": 2.82, "mean_Å": 3.27}}, "charge_e": 1.24, "volume_Å³": 14.6, "moment_μB": 0.0}, "jump_Å": 2.66, "neighbours_left_behind": 10, "other_atoms_that_moved_over_1_Å": ["C 1.1"], "band": [[0.0, 0.0], [0.3, 0.18], [0.9, 0.99], [1.5, 0.43], [1.9, 1.29], [2.4, 0.26], [2.7, -0.08]], "moved_with_spin": false, "rise_in_the_cell's_pressure_from_start_to_top_GPa": 0.2, "estimated_change_at_a_relaxed_volume_eV": {"barrier": 0.0}}}, {"hop": 2, "cell": 2, "between_sites_of": "Ta", "barrier_eV": {"r²SCAN": 1.4, "PBEsol": 1.42, "RPBE": 1.35}, "end_over_start_eV": {"r²SCAN": -0.3, "PBEsol": 0.08, "RPBE": -0.22}, "substitution_energy_eV": {"r²SCAN": 1.4, "PBEsol": 1.37, "RPBE": 1.33}, "binding_to_the_vacancy_eV": {"r²SCAN": -0.32, "PBEsol": -0.25, "RPBE": -0.27}, "activation_over_the_host's_own_atom_eV": {"r²SCAN": 0.24, "PBEsol": 0.19, "RPBE": 0.2}, "barrier_of_the_host's_own_atom_eV": {"r²SCAN": 1.48, "PBEsol": 1.48, "RPBE": 1.42}, "vacancy's_formation_energy_with_no_guest_eV": {"r²SCAN": 2.58, "PBEsol": 2.63, "RPBE": 2.32}, "log10_of_the_hop's_rate_per_s": {"100 °C": {"r²SCAN": -6.0, "PBEsol": -6.3, "RPBE": -5.4, "spread": 0.9}, "400 °C": {"r²SCAN": 2.7, "PBEsol": 2.5, "RPBE": 3.0, "spread": 0.5}}, "in_r²SCAN": {"with_no_vacancy": {"distance_from_the_site_Å": 0.1, "neighbours": {"C": {"count": 5, "shortest_Å": 2.15, "mean_Å": 2.22}, "Ta": {"count": 10, "shortest_Å": 2.68, "mean_Å": 3.08}}, "charge_e": 0.6, "volume_Å³": 15.0, "moment_μB": 0.0}, "at_the_start": {"neighbours": {"C": {"count": 5, "shortest_Å": 2.01, "mean_Å": 2.21}, "Ta": {"count": 9, "shortest_Å": 2.83, "mean_Å": 3.12}}, "charge_e": 0.81, "volume_Å³": 15.2, "moment_μB": 0.0}, "at_the_top": {"neighbours": {"C": {"count": 4, "shortest_Å": 2.02, "mean_Å": 2.16}, "Ta": {"count": 7, "shortest_Å": 2.68, "mean_Å": 3.02}}, "charge_e": 0.82, "volume_Å³": 15.4, "moment_μB": 0.0, "atoms_near": "C 0.80 -0.49 1.79; C -0.42 1.99 -0.15; C -0.25 -2.04 -0.75; C -1.95 -0.78 1.11; Ta -0.47 -2.28 1.33; Ta -2.34 -1.25 -0.95; C 1.56 0.68 -2.39; Ta -2.01 1.55 -1.51; Ta 1.09 2.50 1.31; Ta 0.34 -1.37 -2.69; C 2.70 1.33 0.68; C -1.38 -0.09 -2.84; Ta 2.94 -0.66 1.13; Ta 1.83 -2.80 -0.49"}, "moving_most_across_the_top": "the guest", "at_the_end": {"neighbours": {"C": {"count": 5, "shortest_Å": 1.94, "mean_Å": 2.12}, "Ta": {"count": 6, "shortest_Å": 2.86, "mean_Å": 2.93}}, "charge_e": 1.06, "volume_Å³": 14.1, "moment_μB": 0.0}, "jump_Å": 2.6, "neighbours_left_behind": 10, "other_atoms_that_moved_over_1_Å": [], "band": [[0.0, 0.0], [0.3, 0.52], [0.8, 1.29], [1.2, 1.07], [1.6, 0.64], [2.1, -0.32], [2.4, -0.59], [2.4, -0.22], [2.6, -0.48]], "band's_warnings": ["neb_end_point"], "moved_with_spin": false, "rise_in_the_cell's_pressure_from_start_to_top_GPa": 0.18, "estimated_change_at_a_relaxed_volume_eV": {"barrier": 0.02}}}, {"hop": 3, "cell": 2, "between_sites_of": "Ta", "barrier_eV": {"r²SCAN": 1.82, "PBEsol": 1.8, "RPBE": 1.65}, "end_over_start_eV": {"r²SCAN": -1.67, "PBEsol": -1.31, "RPBE": -1.5}, "substitution_energy_eV": {"r²SCAN": 1.91, "PBEsol": 1.72, "RPBE": 1.74}, "binding_to_the_vacancy_eV": {"r²SCAN": -0.32, "PBEsol": -0.28, "RPBE": -0.26}, "activation_over_the_host's_own_atom_eV": {"r²SCAN": 0.65, "PBEsol": 0.62, "RPBE": 0.52}, "barrier_of_the_host's_own_atom_eV": {"r²SCAN": 1.49, "PBEsol": 1.47, "RPBE": 1.4}, "vacancy's_formation_energy_with_no_guest_eV": {"PBEsol": 3.8, "RPBE": 3.34}, "log10_of_the_hop's_rate_per_s": {"100 °C": {"r²SCAN": -11.7, "PBEsol": -11.5, "RPBE": -9.5, "spread": 2.2}, "400 °C": {"r²SCAN": -0.5, "PBEsol": -0.4, "RPBE": 0.8, "spread": 1.3}}, "in_r²SCAN": {"with_no_vacancy": {"distance_from_the_site_Å": 0.1, "neighbours": {"C": {"count": 5, "shortest_Å": 2.04, "mean_Å": 2.16}, "Ta": {"count": 9, "shortest_Å": 2.81, "mean_Å": 3.12}}, "charge_e": 0.95, "volume_Å³": 14.8, "moment_μB": 0.0}, "at_the_start": {"neighbours": {"C": {"count": 5, "shortest_Å": 2.0, "mean_Å": 2.15}, "Ta": {"count": 8, "shortest_Å": 2.83, "mean_Å": 3.15}}, "charge_e": 1.14, "volume_Å³": 15.0, "moment_μB": 0.0}, "at_the_top": {"neighbours": {"C": {"count": 4, "shortest_Å": 1.96, "mean_Å": 2.09}, "Ta": {"count": 5, "shortest_Å": 2.86, "mean_Å": 3.28}}, "charge_e": 1.2, "volume_Å³": 15.8, "moment_μB": 0.0, "atoms_near": "C 0.38 -1.92 0.14; C 1.38 0.85 -1.10; C 0.64 0.72 1.89; C -1.56 0.64 -1.62; Ta -0.29 2.29 -1.70; C -2.44 1.01 1.19; Ta -1.38 -0.21 2.63; C 0.98 -0.30 2.87; C 1.97 1.89 -1.83; Ta -0.97 2.69 1.71; C 0.35 3.51 0.18; C 3.29 -1.16 0.77; Ta 1.95 2.66 1.39"}, "moving_most_across_the_top": "the guest", "at_the_end": {"neighbours": {"C": {"count": 5, "shortest_Å": 1.81, "mean_Å": 2.08}, "Ta": {"count": 7, "shortest_Å": 2.88, "mean_Å": 3.22}}, "charge_e": 1.17, "volume_Å³": 15.2, "moment_μB": 0.0}, "jump_Å": 2.78, "neighbours_left_behind": 10, "other_atoms_that_moved_over_1_Å": [], "band": [[0.0, 0.0], [0.1, 0.38], [0.1, 0.42], [0.2, 1.27], [0.6, 0.73], [0.7, 0.75], [1.1, 1.21], [1.6, 1.94], [2.3, 0.69], [2.9, -1.09], [2.8, -1.8]], "moved_with_spin": false, "rise_in_the_cell's_pressure_from_start_to_top_GPa": 0.58, "estimated_change_at_a_relaxed_volume_eV": {"barrier": 0.03}}}, {"hop": 4, "cell": 3, "between_sites_of": "Ta", "doubts": ["Some of these results are doubtful; see the notes after them."], "barrier_eV": {"r²SCAN": 1.27, "PBEsol": 1.66, "RPBE": 1.33}, "end_over_start_eV": {"r²SCAN": 0.29, "PBEsol": 0.39, "RPBE": 0.28}, "substitution_energy_eV": {"r²SCAN": 1.7, "PBEsol": 1.66, "RPBE": 1.6}, "binding_to_the_vacancy_eV": {"r²SCAN": -0.12, "PBEsol": -0.05, "RPBE": -0.07}, "activation_over_the_host's_own_atom_eV": {"r²SCAN": -0.38, "PBEsol": -0.24, "RPBE": -0.31}, "barrier_of_the_host's_own_atom_eV": {"r²SCAN": 1.77, "PBEsol": 1.96, "RPBE": 1.72}, "vacancy's_formation_energy_with_no_guest_eV": {"r²SCAN": 3.44, "PBEsol": 4.07, "RPBE": 3.24}, "log10_of_the_hop's_rate_per_s": {"100 °C": {"r²SCAN": -4.2, "PBEsol": -9.6, "RPBE": -5.0, "spread": 5.4}, "400 °C": {"r²SCAN": 3.7, "PBEsol": 0.7, "RPBE": 3.2, "spread": 3.0}}, "in_r²SCAN": {"with_no_vacancy": {"distance_from_the_site_Å": 0.1, "neighbours": {"C": {"count": 4, "shortest_Å": 2.11, "mean_Å": 2.24}, "Ta": {"count": 13, "shortest_Å": 3.0, "mean_Å": 3.27}}, "charge_e": 0.35, "volume_Å³": 18.3, "moment_μB": 0.0}, "at_the_start": {"neighbours": {"C": {"count": 4, "shortest_Å": 2.03, "mean_Å": 2.26}, "Ta": {"count": 12, "shortest_Å": 2.96, "mean_Å": 3.29}}, "charge_e": 0.43, "volume_Å³": 18.7, "moment_μB": 0.0, "atoms_near": "C -1.93 -0.14 0.61; C 1.54 1.11 0.94; C 0.56 1.24 -1.87; C -0.06 -1.58 -2.06; Ta 0.81 0.46 2.81; Ta 0.77 -2.42 1.68; Ta 1.71 -0.43 -2.50; Ta 2.07 2.19 -0.81; Ta 0.15 2.96 1.35; C -1.82 2.78 0.24; Ta -1.39 -0.34 -3.04; Ta -1.97 -1.27 2.42; Ta 3.38 -0.20 0.19; Ta -3.19 0.94 -0.82; C -0.06 1.36 -3.18; Ta -2.58 1.42 1.86; Ta -0.66 3.03 -1.64; Ta 1.10 -3.15 -1.22"}, "at_the_top": {"neighbours": {"C": {"count": 2, "shortest_Å": 1.93, "mean_Å": 2.01}, "Ta": {"count": 8, "shortest_Å": 2.67, "mean_Å": 3.21}}, "charge_e": 0.32, "volume_Å³": 21.3, "moment_μB": 1.1, "cell's_moment_μB": 1.2, "moment's_size_in_each_method_μB": {"r²SCAN": 1.1, "PBEsol": 0.5, "RPBE": 0.9}}, "moving_most_across_the_top": "the guest", "at_the_end": {"neighbours": {"C": {"count": 4, "shortest_Å": 2.08, "mean_Å": 2.15}, "Ta": {"count": 9, "shortest_Å": 2.85, "mean_Å": 3.19}}, "charge_e": 0.73, "volume_Å³": 17.1, "moment_μB": 0.0}, "jump_Å": 2.53, "neighbours_left_behind": 9, "other_atoms_that_moved_over_1_Å": [], "band": [[0.0, 0.0], [0.2, 0.2], [0.6, 0.71], [1.2], [1.8, 0.67], [2.0, 0.42], [2.4, 0.42], [2.5, 0.23]], "moved_with_spin": false, "rise_in_the_cell's_pressure_from_start_to_top_GPa": 1.33, "estimated_change_at_a_relaxed_volume_eV": {"barrier": -0.03}}, "notes_on_the_results": {"doubts": ["The single points' electronic states put r²SCAN's barrier about 0.1 eV lower than those in which the atoms were moved."]}}], "run_times": ["r²SCAN relaxations and elastic bands in our DFT code, for a hop into a vacancy, 4 runs (111 atoms): 25 to 54 s each on one H200.", "searches for lower electronic states, and single points in r²SCAN, PBEsol and RPBE, in our DFT code, 6 runs (111 to 112 atoms): 33 to 118 s each on one H200.", "a search for paths on the learned potential PET-MAD-S 1.6, 4 runs (111 atoms): 711 to 977 s each on 4 vCPUs (AMD EPYC).", "r²SCAN relaxations and elastic bands in our DFT code, for a hop into a vacancy, 4 runs (111 atoms): 30 to 50 s each on one H100.", "searches for lower electronic states, and single points in r²SCAN, PBEsol and RPBE, in our DFT code, 9 runs (111 to 112 atoms): 33 to 114 s each on one H100.", "r²SCAN relaxations in our DFT code, of a guest on the host's site, 4 runs (112 atoms): 273 to 640 s each on 8 vCPUs (AMD EPYC, Intel Xeon).", "r²SCAN relaxation of an element's crystal in our DFT code, 2 runs (1 to 2 atoms): 11 to 13 s each on 8 vCPUs (AMD EPYC).", "PBEsol relaxation of an element's crystal in our DFT code, 2 runs (1 to 2 atoms): 8 to 9 s each on 8 vCPUs (AMD EPYC).", "RPBE relaxation of an element's crystal in our DFT code, 2 runs (1 to 2 atoms): 9 to 10 s each on 8 vCPUs (AMD EPYC)."]}